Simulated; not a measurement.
{"formula": "FePtSb6", "space_group": "C2/m", "property": "band gap under pressure", "method": {"name": "r²SCAN+rVV10, from cells of slightly less and more volume with the shape and atoms relaxed, at 0 K", "program": "dft", "known_error": "In our tests of r²SCAN on nine mostly stiff crystals without moments, the gap's dE/d ln V was on average 1.0 eV from the measured one and its dE/dP 7 meV per GPa, though a soft crystal's error per GPa can be many times that."}, "notes": ["The slopes leave out spin–orbit coupling, which can change them.", "The remaining notes are on the crystal's structure and ground state.", "Without spin–orbit coupling, a narrow gap in r²SCAN+rVV10 of a compound of Sb, Te, Hg or Tl can be too wide as well as too narrow."], "values": {"gap_slope_with_pressure_meV_per_GPa": 39.5, "gap_slope_with_log_volume_eV": -3.88, "least_direct_gap_slope_with_log_volume_eV": -3.88, "hydrostatic_bulk_modulus_GPa": 98.2}, "structure": {"cell": {"a": 13, "b": 9.189, "c": 9.207, "beta": 134.86}, "sites": [["Fe", "4e", 0.25, 0.25, 0], ["Pt", "4f", 0.25, 0.25, 0.5], ["Sb", "4i", 0.151, 0, 0.3014], ["Sb", "4i", 0.1745, 0, 0.0148], ["Sb", "8j", 0.0099, 0.3442, 0.8478], ["Sb", "8j", 0.155, 0.1627, 0.6651]], "relaxed_in": "r²SCAN+rVV10", "starting_structure": "a calculated one from the Alexandria database"}, "ground_state": {"method": "r²SCAN+rVV10", "program": "dft", "energy_above_hull_meV_per_atom": 0, "band_gap_eV": 0.29, "band_gap_with_spin_orbit_eV": 0.29, "magnetic_order": "none"}, "notes_on_the_results": {"notes": ["With 1% less and more volume (steps of 0.01 in ln V), and the shape and atoms relaxed, the pressure changes by +1.01 and −0.96 GPa, which is a bulk modulus of 98.2 GPa. Each 1% of volume changes a by 0.33%, b by 0.34% and c by 0.33%, and the angles too.", "The r²SCAN+rVV10 gap changes by +39 meV when squeezed and by −38 meV when stretched, so dE/d ln V is −3.88 eV and dE/dP is 39.5 meV per GPa.", "The gap stays direct, so the least direct gap has nearly the same slope."]}, "run_times": {"this_property": ["r²SCAN+rVV10 relaxation in a fixed cell, 7 runs (16 atoms, 105 k-points): from 8 s (1 step) to 44 s (5 steps) on 16 vCPUs (AMD EPYC), summing to 3.2 min.", "r²SCAN+rVV10 single point with band energies, 3 runs (16 atoms, 4×4×4 k-mesh): from 20 s (bands at 78 k-points) to 26 s (bands at 102 k-points) on 16 vCPUs (AMD EPYC), summing to 68 s.", "Together these used 69 vCPU-minutes."]}}